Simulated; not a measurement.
{"formula": "K2LiCrCl6", "space_group": "P-3m1", "property": "magnetic ground state among collinear orders", "method": {"name": "r²SCAN+U+rVV10 (U = 1 eV on Cr)", "program": "dft", "known_error": "On oxides and halides with a U in our tests, it told rightly whether a magnet has a net moment or is an antiferromagnet in 158 of 184, missed measured ordered moments by 0.3 μB on average, and gave an order to 10 of 11 that really have none. Its competing phases and elements may have used any of our builds. Put on one zero, their energies agreed within 0.13 meV per atom in nine of ten, but about one magnetic run in fifty ended in another state."}, "notes": ["The moments are spins alone, and a site's is that within a sphere whose radius is about 0.4 of its atom's shortest bond.", "In our tests on five chlorides and bromides, the gap in r²SCAN with a U was up to 1.5 eV too narrow."], "caution": "Some of these results are doubtful; see the notes after them.", "values": {"magnetic_order": "antiferromagnetic", "kind_of_order_is_decided_in_this_method": true, "net_moment_μB_per_formula_unit": 0.0, "site_moments_μB": {"Cr": [2.73, -2.73]}, "list_of_orders": [{"order": "the ground state's order (spins opposed in all of the Cr–Cr pairs at 5.92 Å and 2/3 at 6.78 Å)", "energy_meV_per_magnetic_atom": -2.0}, {"order": "spins opposed in none of the Cr–Cr pairs at 5.92 Å and 2/3 at 6.78 Å", "energy_meV_per_magnetic_atom": -1.5}, {"order": "spins opposed in all of the Cr–Cr pairs at 5.92 Å and none at 6.78 Å", "energy_meV_per_magnetic_atom": -0.5}, {"order": "parallel spins", "energy_meV_per_magnetic_atom": 0}]}, "structure": {"cell": {"a": 6.783, "c": 5.923}, "sites": [["K", "2d", "1/3", "2/3", 0.28], ["Li", "1a", 0, 0, 0], ["Cr", "1b", 0, 0, 0.5], ["Cl", "6i", 0.1623, 0.8377, 0.733]], "relaxed_in": "r²SCAN+U+rVV10 (U = 1 eV on Cr)", "starting_structure": "a calculated one, made by putting other elements into a structure from the Materials Project or the Crystallography Open Database and relaxing it with the learned potential PET-OMat"}, "ground_state": {"method": "r²SCAN+U+rVV10", "program": "dft", "energy_above_hull_meV_per_atom": 0}, "notes_on_the_results": {"notes": ["By their coarse meshes of k-points, the list's energies can be several meV off.", "Spins are opposed in all of the Cr–Cr pairs at 5.92 Å and in 2/3 at 6.78 Å. The spins form alternating (011) layers, 4.2 Å apart.", "This is the lowest state found from five collinear starts. The list's distances and energies, per Cr, are from rougher runs with fewer k-points, on the structure relaxed from parallel spins. With the full k-points, and relaxed only where that promised a gain, this state lies 2.0 meV per Cr below parallel spins. Relaxing this order promised next to no gain, so its structure is the one to which the parallel start relaxed. The list leaves out the state without moments, which lies at +3377."]}}